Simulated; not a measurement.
{"property": "core-level binding energies and their shifts (XPS)", "surface": "α-cristobalite SiO₂(101) with 4.9 single silanols per nm²", "species": "NbF5 (niobium pentafluoride), adsorbed whole. Its Nb is bonded to 1 O of the surface. It accepts 2 hydrogen bonds.", "structure_from": "r²SCAN+rVV10 in our DFT code relaxed it, after a search with a learned potential. It's the lowest structure found in which the adsorbate stays whole, and its reactions, which may lead lower, weren't searched for. In that functional it lies at -1.23 eV from the clean slab and the free adsorbate.", "series": ["Core levels after adsorption of compounds of Nb on α-cristobalite SiO₂(101) with 4.9 single silanols per nm², changing the ligands", "Core levels after adsorption of the compounds MF5 on α-cristobalite SiO₂(101) with 4.9 single silanols per nm², changing the central atom M", "Core levels after adsorption of NbF5 on the metals, nitrides and oxides that meet in selective deposition, changing the surface"], "slab": "The slab was cut from the bulk crystal, with two sheets of tetrahedra. Its lowest layers are held at the bulk's places, and their cut bonds are capped with H. Its top was annealed with the learned potential PET-MAD-S 1.6, and r²SCAN+rVV10 then chose among several forms. Here its cell has 64 O, 32 Si, 16 H, Nb and 5 F in all, on 1.63 nm², which makes 0.61 of the added species per nm².", "definition": "A binding energy is the energy that takes one electron out of that atom's core shell, with the other electrons relaxed and the nuclei held, as in the main line of an X-ray photoelectron spectrum (XPS). It counts from the clean face's vacuum level, with the substrate's own lines held where they are on the clean face, as spectra are aligned in practice. A measured spectrum counts from the sample's Fermi level, and so lies several eV lower, so it's the distances between the lines here, the substrate's included, that compare with one. A shift is this line less the other, so that a positive one is a higher binding energy. Its initial-state part is the change in the depth of the shell's Kohn–Sham level without a hole, and its final-state part is the rest, which is negative where the hole is better screened. Satellites, multiplets and vibrations are left out.", "method": "Plane-wave PAW DFT in VASP 6.6.1, in r²SCAN, HSE06 and PBEsol, all on that one structure, with a cutoff of 450 eV, real-space projectors, Gaussian smearing of 0.05 eV, the Γ point, and the Coulomb kernel cut off across the vacuum. The PAW files are O, Si_GW, H, Nb_sv and F. Each energy is the difference of two self-consistent total energies, with and without the hole (ΔSCF). The hole is spherical and has no spin, and the rest of the core is frozen. The runs have no spin. The electron leaves the slab. Our own classical correction turns the thin slab, with a hole in every cell, into a thick solid with one hole. It treats the hole as a charge in a layered dielectric (after Komsa and Pasquarello, Phys. Rev. Lett. 110, 095505, 2013), whose permittivity is the slab's own answer to a field in r²SCAN. With a hole the bands' fillings are held, with few or no empty bands, so VASP's warnings of too few bands and of their order are expected. The energy is minimised until a step gains under 3 meV, or for at most 16 steps (twice, if those still gain over 30), in PBEsol from the ground state's orbitals, and then in each other functional from the last one's. That aims at the state which grows out of the ground state, though where the hole pulls an empty level down, electrons can drift into it. Charges are Bader's, from critic2, and count the hole's own. They're only a rough guide to a shift, since a hole makes its atom's basin swell, and the border between two atoms of one element moves easily. So a species' gain of Bader electrons overstates what the hole draws from the slab, most of all where its atom is bonded to the surface. A bond here is a distance within about 0.4 Å of the sum of two covalent radii.", "scale": "The calculation gives only differences, so each functional is made to match one measured line of each element, which no shift depends on: Nb 3d5/2 at 202.3 eV from the Fermi level in niobium (as given by the X-Ray Data Booklet), with HSE06 made to match r²SCAN on NbCl5 gas instead; F 1s at 694.31 eV in HF gas (as given by Beach, 1985); O 1s at 539.9 eV in H2O gas (as given by Ozaki et al., 2016); Si 2p3/2 at 107.1 eV in SiH4 gas (our estimate from the 107.3 eV that Ozaki et al., 2016 give for Si 2p, which we take for the doublet's centre). ", "known_errors": "Our lab check was on OH, water and small molecules on oxides, half of them on TiO₂. r²SCAN missed 14 measured shifts between two lines of one element in one sample by 0.30 eV on average, or 11% of their mean size (HSE06 by 0.31 eV and PBEsol by 0.29 eV), and by 1.1 at most, and had the right sign in 14 of the 14 of 0.2 eV or more. It missed 4 distances between lines of unlike elements by 0.34 eV on average, or 0.16% (HSE06 by 0.26 eV and PBEsol by 0.53 eV), and by 0.5 at most. That met our own marks. It had no case like this one, with such a species on this sort of substrate, so these values' errors may be larger. A transition metal's own line in a compound is less sure: r²SCAN missed 6 measured shifts of Ti, Cr, Fe and Co between gases by 0.45 eV on average, or 18% (HSE06 by 0.30 eV). The scale of Nb is set in a metallic crystal, and carries over to other materials less well. On such scales r²SCAN's binding energies of gases were off from measurements by -0.1 to +0.1 eV for Sn, -1.2 to -0.3 eV for Ti, -1.1 to -0.3 eV for Cr, +0.3 to +0.4 eV for Fe and +0.2 to +0.9 eV for Co (at most 0.3%), and no other element was tested. A distance between such a line and another element's has that error too, and shifts between like compounds should be surer. On the molecules by which we chose the PAW files, r²SCAN's shifts differed on average from those of all-electron PySCF, whose whole core relaxes, by 0.12 eV for Nb (5%; 2 molecules; 0.08 eV in the final-state part alone), 0.03 eV for F (3%; 8 molecules; 0.01 eV in the final-state part alone), 0.03 eV for O (2%; 8 molecules; 0.05 eV in the final-state part alone) and 0.18 eV for Si (7%; 6 molecules; 0.11 eV in the final-state part alone). In tests on a few insulators and semiconductors, a line moved by 0.03 eV on average and 0.16 at most with the holes twice as far apart, at the same coverage (21 holes, in PBEsol); by 0.03 eV on average and 0.10 at most with a thicker slab (9 holes, in PBEsol); by 0.01 eV on average and 0.08 at most with a finer k-mesh (15 holes, in PBEsol); by 0.03 eV on average and 0.13 at most with a cutoff of 600 eV and exact projectors (9 holes, in r²SCAN). Between our thin slabs of one compound, the distance of the substrate's own lines from each other varies by up to about 0.4 eV (0.7 in SrTiO₃). No shift of a surface species from a free molecule was checked against measurements, and such a one also has the error of the face's vacuum level. The lines are for this coverage, and include the field of the species in the other cells. In three PBEsol tests outside metals, a quarter of the coverage moved a line by 0.14 to 0.37 eV, or 14 to 27% of the species' change to the vacuum level. A line also depends on its structure: bonds 0.02 Å shorter moved one molecule's Hf 4f by 0.22 eV.", "substrate": {"about": "Its own lines are of a hole on one atom near the clean slab's middle, which is only 4 Å under its outermost atoms, moved by their initial-state shifts to the mean of that element's atoms there.", "binding_energy_eV": {"Si 2p3/2": {"r²SCAN": 108.64, "HSE06": 108.69, "PBEsol": 108.4}, "O 1s": {"r²SCAN": 537.97, "HSE06": 537.95, "PBEsol": 537.94}}, "electronic_permittivity_in_the_slab's_middle_in_r²SCAN": 2.2, "change_of_the_vacuum_level_from_the_clean_face's_in_r²SCAN_eV": 0.22}, "lines": [{"line": "Nb 3d5/2", "atom": "Nb1", "which_is": "Nb in NbF5, bonded to 5 F, and to O of the surface", "atoms_like_it_with_itself": 1, "bond_lengths_ang": {"F": [1.84, 1.86, 1.86, 1.9, 1.91], "surface O": [2.25]}, "height_over_the_clean_face's_outermost_heavy_atom_ang": 2.1, "rerun": "So r²SCAN and HSE06 were run again from r²SCAN's own ground state, which stops sooner, with less of that transfer, and those are the values here. Where a transfer is real, the first value may be the better one. PBEsol's correction for the images takes the new dipole too. At first r²SCAN gave 215.76 eV.", "doubt": "Its energy was slow to settle, probably as electrons drifted into a level that the hole pulls down. So every functional's value may include some or all of that transfer, and a measured line may be split, or lie higher. ", "binding_energy_eV": {"r²SCAN": 215.89, "HSE06": 216.15, "PBEsol": 215.2}, "shifts": [{"from": "free NbF5's Nb bonded to 5 F", "eV": {"r²SCAN": -1.22, "HSE06": -1.21, "PBEsol": -1.3}, "initial-state_part_in_r²SCAN_eV": -0.27, "final-state_part_in_r²SCAN_eV": -0.95}], "in_r²SCAN": {"bader_charge_without_and_with_the_hole_e": [3.07, 3.02], "species'_gain_of_bader_electrons_with_the_hole": 0.18, "correction_for_the_hole's_images_already_included_eV": 2.27}}, {"line": "F 1s", "atom": "F2", "which_is": "F in NbF5, bonded to Nb", "atoms_like_it_with_itself": 4, "bond_lengths_ang": {"Nb": [1.9]}, "hydrogen_bonds": ["accepted from O, 1.95 Å from the H"], "height_over_the_clean_face's_outermost_heavy_atom_ang": 1.2, "binding_energy_eV": {"r²SCAN": 691.48, "HSE06": 691.49, "PBEsol": 691.43}, "shifts": [{"from": "free NbF5's F bonded to Nb (the mean of 5 such atoms, at 692.94 eV in r²SCAN, which lie from 692.44 to 693.28)", "eV": {"r²SCAN": -1.46, "HSE06": -1.5, "PBEsol": -1.5}, "initial-state_part_in_r²SCAN_eV": -0.64, "final-state_part_in_r²SCAN_eV": -0.82}], "in_r²SCAN": {"bader_charge_without_and_with_the_hole_e": [-0.67, 0.03], "species'_gain_of_bader_electrons_with_the_hole": 0.08, "range_of_the_like_atoms'_initial-state_shifts_from_this_one_eV": [-0.04, 0.07], "correction_for_the_hole's_images_already_included_eV": 2.22}}, {"line": "F 1s", "atom": "F3", "which_is": "F in NbF5, bonded to Nb", "atoms_like_it_with_itself": 1, "bond_lengths_ang": {"Nb": [1.84]}, "height_over_the_clean_face's_outermost_heavy_atom_ang": 3.8, "binding_energy_eV": {"r²SCAN": 692.23, "HSE06": 692.28, "PBEsol": 692.15}, "shifts": [{"from": "free NbF5's F bonded to Nb (the mean of 5 such atoms, at 692.94 eV in r²SCAN, which lie from 692.44 to 693.28)", "eV": {"r²SCAN": -0.71, "HSE06": -0.7, "PBEsol": -0.77}, "initial-state_part_in_r²SCAN_eV": 0.03, "final-state_part_in_r²SCAN_eV": -0.74}], "in_r²SCAN": {"bader_charge_without_and_with_the_hole_e": [-0.6, 0.07], "species'_gain_of_bader_electrons_with_the_hole": 0.12, "correction_for_the_hole's_images_already_included_eV": 2.38}}, {"line": "O 1s", "atom": "O4", "which_is": "surface O bonded to H and Si, and to Nb of the species", "atoms_like_it_with_itself": 1, "bond_lengths_ang": {"H": [0.98], "Si": [1.67], "species Nb": [2.25]}, "hydrogen_bonds": ["donated to O, 2.14 Å from the H"], "height_over_the_clean_face's_outermost_heavy_atom_ang": 0.0, "binding_energy_eV": {"r²SCAN": 539.63, "HSE06": 539.69, "PBEsol": 539.52}, "shifts": [{"from": "the substrate's own line", "eV": {"r²SCAN": 1.66, "HSE06": 1.74, "PBEsol": 1.58}, "initial-state_part_in_r²SCAN_eV": 1.43, "final-state_part_in_r²SCAN_eV": 0.23}], "in_r²SCAN": {"bader_charge_without_and_with_the_hole_e": [-1.47, null], "correction_for_the_hole's_images_already_included_eV": 2.08}}], "agreement_of_the_functionals": {"shifts_whose_sign_they_agree_on": 4, "shifts_whose_sign_they_disagree_on": 0, "their_mean_span": "0.09 eV, or 7% of the shifts' mean size"}, "clean_face's_top_atoms'_binding_energies_in_r²SCAN_eV": ["O bonded to H and Si, 0.3 Å deep: 538.52", "O bonded to 2 Si, 1.3 Å deep: 538.13", "O bonded to 2 Si, 1.9 Å deep: 538.04", "O bonded to 2 Si, 2.9 Å deep: 537.98"], "structure": {"about": "In Å, with z along the outward normal. The atoms with lines are numbered, and the rest of the species and the slab's nearest atoms follow.", "cell_ang": [[12.857, 0.0, 0.0], [-2.052, 12.692, 0.0], [0.0, 0.0, 22.0]], "atoms": ["Nb1 0.00 0.00 0.00", "F2 -1.12 1.25 -0.88", "F3 -0.46 0.41 1.73", "O4 0.57 -0.57 -2.10", "F 1.15 -1.43 0.34", "F 1.41 1.19 -0.22", "F -1.37 -1.27 -0.35", "H 0.63 -1.54 -2.19", "Si 0.77 0.26 -3.54", "H -2.61 -1.04 -1.67", "H -2.66 2.22 -1.60", "O 0.95 -0.89 -4.65", "O -0.57 1.09 -3.83", "O 2.03 1.25 -3.41", "O -3.09 -0.65 -2.41", "O -3.30 2.82 -2.00", "O 0.84 -3.65 -2.47", "H 1.70 -3.76 -2.02", "O 3.13 -2.05 -3.84", "Si 2.00 -2.08 -4.99"]}, "run_times": ["the ground state of a slab in VASP, in PBEsol and then r²SCAN and then HSE06, with its answer to a field (118 atoms): 1,209 s on 16 vCPUs (AMD EPYC).", "a core hole of a slab in VASP, in PBEsol and then r²SCAN and then HSE06, 4 runs (118 atoms): 886 to 1,230 s each on 16 vCPUs (AMD EPYC, Intel Xeon).", "a core hole of a slab in VASP, in r²SCAN and then HSE06 (118 atoms): 872 s on 16 vCPUs (AMD EPYC)."]}